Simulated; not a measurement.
{"material": "amorphous La₀.₇Ga₀.₃O₁.₅ on GaN", "family": "amorphous insulators on GaN and silicon carbide", "design": {"channel": "GaN", "host": "La", "guest": "Ga", "share": 0.3, "nitrogen": 0}, "what": "one periodic stack of amorphous La₀.₇Ga₀.₃O₁.₅ and GaN(0001), with two interfaces", "formula": "Ga132La28H18N120O69", "method": "Quenched from the melt with the learned potential PET-MAD, and partly relaxed in r²SCAN with the channel's inner planes held. The barriers use this stack's line-up, HSE06 edges for the channel, and dielectric-dependent PBE0 edges for the vibrating glass. The channel is two mirrored halves, whose backs are capped with hydrogen and face each other across a gap.", "check_against_measurements": {"summary": "Barriers for holes were compared with 18 photoemission values from three groups, mostly of simple oxides on GaN. A change of insulator within one group's values was 0.63 eV off, against 1.03 eV for predicting no change, but among the metal oxides alone it was hardly better than predicting no change. Barriers for electrons failed the same check (1.6 eV off, no better than no change), and oxynitrides, the interface's own dipole and the other properties are unchecked.", "properties": {"barrier for holes": {"bar": "missed, with an error in a change of 0.63 eV, where 0.5 was allowed and predicting no change gives 1.03", "least_change_taken_as_resolved": "0.65 eV"}}, "failed": {"barrier for electrons": "an error in a change of 1.63 eV, against a bar of 0.50 and 1.60 for predicting no change"}}, "known_limit": "Against 12 measured cases on GaN and SiC, ten of this method's conduction edges were within about 0.8 eV, as often high as low. MgO's was about 3 eV too low, and that of an oxide of Al and Ti 1.5 eV too high. So a change in the barrier for electrons between insulators was no better than predicting none.", "caveats": ["By our own rule, a cell is partly crystallised if its cations' strongest Bragg peak is over half a perfect crystal's. Glassy ones have 0.15 to 0.4 of it, and some lie between.", "The hybrid's gaps of these glasses can miss those of real films by about 2 eV either way. Silica's is 9.9 eV against a measured 8.9 (Afanas'ev and Stesmans, 2000), and MgO's barriers on GaN are 2.3 eV for holes and 0.1 for electrons, against a measured 1.2 and 2.8 (Supardan and colleagues, 2019)."], "against_photoemission": "This very pair wasn't compared. In the check's La₂O₃ on GaN, the barrier for holes is 0.97 eV below one group's measured value. This design may miss by another amount.", "quench_ps": 13.8, "partly_crystallised": false, "strongest_bragg_peak_of_the_cations": 0.271, "barriers_ev": {"electrons": 1.614, "holes": 0.537}, "r2scan_gap_at_one_k_point_ev": 1.79, "largest_force_left_ev_angstrom": 0.075, "structure_from_learned_potential": {"lattice_angstrom": [[9.567, 5.524, 0.0], [-9.567, 5.524, 0.0], [0.0, 0.0, 47.009]], "sites_fractional": [["Ga", 0.0021, 0.4987, 0.5949], ["Ga", 0.1643, 0.8279, 0.5952], ["Ga", 0.0049, 0.9994, 0.5965], ["Ga", 0.1701, 0.3341, 0.5882], ["Ga", 0.3411, 0.67, 0.5955], ["Ga", 0.337, 0.1678, 0.5989], ["Ga", 0.503, 0.4987, 0.5974], ["Ga", 0.6732, 0.8422, 0.5972], ["Ga", 0.4994, 0.0023, 0.5988], ["Ga", 0.6684, 0.3334, 0.5894], ["Ga", 0.8313, 0.6705, 0.5995], ["Ga", 0.8395, 0.1679, 0.5968], ["N", 0.17, 0.6643, 0.5819], ["N", 0.3315, 0.9993, 0.5836], ["N", 0.172, 0.1675, 0.5828], ["N", 0.3382, 0.501, 0.5823], ["N", 0.5056, 0.84, 0.5835], ["N", 0.501, 0.332, 0.5826], ["N", 0.6659, 0.6701, 0.5838], ["N", 0.8395, 0.0032, 0.5825], ["N", 0.6712, 0.167, 0.5834], ["N", 0.8352, 0.5033, 0.5835], ["N", 0.9984, 0.8299, 0.5831], ["N", 0.002, 0.3329, 0.5816], ["Ga", 0.1677, 0.667, 0.541], ["Ga", 0.3334, 0.9999, 0.5421], ["Ga", 0.1672, 0.1642, 0.5408], ["Ga", 0.336, 0.5023, 0.5404], ["Ga", 0.5015, 0.835, 0.5419], ["Ga", 0.498, 0.3329, 0.5408], ["Ga", 0.6672, 0.6678, 0.5423], ["Ga", 0.8339, 0.9998, 0.5415], ["Ga", 0.6667, 0.1644, 0.5411], ["Ga", 0.8349, 0.5028, 0.541], ["Ga", 0.9993, 0.8324, 0.5417], ["Ga", 0.9984, 0.3329, 0.5401], ["N", 0.0, 0.5, 0.528], ["N", 0.1667, 0.8333, 0.528], ["N", 0.0, 0.0, 0.528], ["N", 0.1667, 0.3333, 0.528], ["N", 0.3333, 0.6667, 0.528], ["N", 0.3333, 0.1667, 0.528], ["N", 0.5, 0.5, 0.528], ["N", 0.6667, 0.8333, 0.528], ["N", 0.5, 0.0, 0.528], ["N", 0.6667, 0.3333, 0.528], ["N", 0.8333, 0.6667, 0.528], ["N", 0.8333, 0.1667, 0.528], ["Ga", 0.0, 0.5, 0.4864], ["Ga", 0.1667, 0.8333, 0.4864], ["Ga", 0.0, 0.0, 0.4864], ["Ga", 0.1667, 0.3333, 0.4864], ["Ga", 0.3333, 0.6667, 0.4864], ["Ga", 0.3333, 0.1667, 0.4864], ["Ga", 0.5, 0.5, 0.4864], ["Ga", 0.6667, 0.8333, 0.4864], ["Ga", 0.5, 0.0, 0.4864], ["Ga", 0.6667, 0.3333, 0.4864], ["Ga", 0.8333, 0.6667, 0.4864], ["Ga", 0.8333, 0.1667, 0.4864], ["N", 0.1667, 0.6667, 0.4727], ["N", 0.3333, 1.0, 0.4727], ["N", 0.1667, 0.1667, 0.4727], ["N", 0.3333, 0.5, 0.4727], ["N", 0.5, 0.8333, 0.4727], ["N", 0.5, 0.3333, 0.4727], ["N", 0.6667, 0.6667, 0.4727], ["N", 0.8333, 1.0, 0.4727], ["N", 0.6667, 0.1667, 0.4727], ["N", 0.8333, 0.5, 0.4727], ["N", 0.0, 0.8333, 0.4727], ["N", 1.0, 0.3333, 0.4727], ["Ga", 0.1667, 0.6667, 0.4311], ["Ga", 0.3333, 1.0, 0.4311], ["Ga", 0.1667, 0.1667, 0.4311], ["Ga", 0.3333, 0.5, 0.4311], ["Ga", 0.5, 0.8333, 0.4311], ["Ga", 0.5, 0.3333, 0.4311], ["Ga", 0.6667, 0.6667, 0.4311], ["Ga", 0.8333, 1.0, 0.4311], ["Ga", 0.6667, 0.1667, 0.4311], ["Ga", 0.8333, 0.5, 0.4311], ["Ga", 0.0, 0.8333, 0.4311], ["Ga", 1.0, 0.3333, 0.4311], ["N", 0.0, 0.5, 0.4175], ["N", 0.1667, 0.8333, 0.4175], ["N", 0.0, 0.0, 0.4175], ["N", 0.1667, 0.3333, 0.4175], ["N", 0.3333, 0.6667, 0.4175], ["N", 0.3333, 0.1667, 0.4175], ["N", 0.5, 0.5, 0.4175], ["N", 0.6667, 0.8333, 0.4175], ["N", 0.5, 0.0, 0.4175], ["N", 0.6667, 0.3333, 0.4175], ["N", 0.8333, 0.6667, 0.4175], ["N", 0.8333, 0.1667, 0.4175], ["Ga", 0.0, 0.5, 0.3759], ["Ga", 0.1667, 0.8333, 0.3759], ["Ga", 0.0, 0.0, 0.3759], ["Ga", 0.1667, 0.3333, 0.3759], ["Ga", 0.3333, 0.6667, 0.3759], ["Ga", 0.3333, 0.1667, 0.3759], ["Ga", 0.5, 0.5, 0.3759], ["Ga", 0.6667, 0.8333, 0.3759], ["Ga", 0.5, 0.0, 0.3759], ["Ga", 0.6667, 0.3333, 0.3759], ["Ga", 0.8333, 0.6667, 0.3759], ["Ga", 0.8333, 0.1667, 0.3759], ["N", 0.1667, 0.6667, 0.3622], ["N", 0.3333, 1.0, 0.3622], ["N", 0.1667, 0.1667, 0.3622], ["N", 0.3333, 0.5, 0.3622], ["N", 0.5, 0.8333, 0.3622], ["N", 0.5, 0.3333, 0.3622], ["N", 0.6667, 0.6667, 0.3622], ["N", 0.8333, 1.0, 0.3622], ["N", 0.6667, 0.1667, 0.3622], ["N", 0.8333, 0.5, 0.3622], ["N", 0.0, 0.8333, 0.3622], ["N", 1.0, 0.3333, 0.3622], ["H", 0.3333, 1.0, 0.3406], ["H", 0.1667, 0.1667, 0.3406], ["H", 0.3333, 0.5, 0.3406], ["H", 0.5, 0.8333, 0.3406], ["H", 0.6667, 0.6667, 0.3406], ["H", 0.6667, 0.1667, 0.3406], ["H", 0.8333, 0.5, 0.3406], ["H", 0.0, 0.8333, 0.3406], ["H", 1.0, 0.3333, 0.3406], ["Ga", 0.9948, 0.4921, 0.9995], ["Ga", 0.1563, 0.8226, 0.9986], ["Ga", 0.0002, 0.9951, 0.0036], ["Ga", 0.164, 0.3292, 0.0011], ["Ga", 0.3238, 0.6595, 0.9991], ["Ga", 0.3321, 0.1614, 0.0015], ["Ga", 0.4957, 0.496, 0.0094], ["Ga", 0.653, 0.8234, 0.9994], ["Ga", 0.4943, 0.993, 0.9953], ["Ga", 0.668, 0.3375, 0.9975], ["Ga", 0.8307, 0.6716, 0.0024], ["Ga", 0.8318, 0.1555, 0.9965], ["N", 0.1596, 0.6589, 0.0136], ["N", 0.3296, 0.9921, 0.012], ["N", 0.1675, 0.1656, 0.015], ["N", 0.3287, 0.4962, 0.0146], ["N", 0.4906, 0.8291, 0.0127], ["N", 0.5, 0.3298, 0.0138], ["N", 0.6601, 0.6641, 0.0154], ["N", 0.8259, 0.9894, 0.013], ["N", 0.6641, 0.164, 0.0098], ["N", 0.8306, 0.5006, 0.0131], ["N", 0.9998, 0.8305, 0.0159], ["N", 0.9942, 0.3239, 0.0129], ["Ga", 0.1654, 0.666, 0.0549], ["Ga", 0.3331, 0.9974, 0.0543], ["Ga", 0.1672, 0.1669, 0.0561], ["Ga", 0.3306, 0.5001, 0.0566], ["Ga", 0.4985, 0.8334, 0.0545], ["Ga", 0.5007, 0.3308, 0.0563], ["Ga", 0.6682, 0.669, 0.0569], ["Ga", 0.832, 0.9993, 0.0549], ["Ga", 0.6662, 0.1656, 0.0533], ["Ga", 0.8333, 0.4997, 0.0549], ["Ga", 0.0013, 0.8332, 0.0564], ["Ga", 0.9983, 0.3317, 0.0548], ["N", 0.0, 0.5, 0.0689], ["N", 0.1667, 0.8333, 0.0689], ["N", 0.0, 0.0, 0.0689], ["N", 0.1667, 0.3333, 0.0689], ["N", 0.3333, 0.6667, 0.0689], ["N", 0.3333, 0.1667, 0.0689], ["N", 0.5, 0.5, 0.0689], ["N", 0.6667, 0.8333, 0.0689], ["N", 0.5, 0.0, 0.0689], ["N", 0.6667, 0.3333, 0.0689], ["N", 0.8333, 0.6667, 0.0689], ["N", 0.8333, 0.1667, 0.0689], ["Ga", 0.0, 0.5, 0.1105], ["Ga", 0.1667, 0.8333, 0.1105], ["Ga", 0.0, 0.0, 0.1105], ["Ga", 0.1667, 0.3333, 0.1105], ["Ga", 0.3333, 0.6667, 0.1105], ["Ga", 0.3333, 0.1667, 0.1105], ["Ga", 0.5, 0.5, 0.1105], ["Ga", 0.6667, 0.8333, 0.1105], ["Ga", 0.5, 0.0, 0.1105], ["Ga", 0.6667, 0.3333, 0.1105], ["Ga", 0.8333, 0.6667, 0.1105], ["Ga", 0.8333, 0.1667, 0.1105], ["N", 0.1667, 0.6667, 0.1241], ["N", 0.3333, 1.0, 0.1241], ["N", 0.1667, 0.1667, 0.1241], ["N", 0.3333, 0.5, 0.1241], ["N", 0.5, 0.8333, 0.1241], ["N", 0.5, 0.3333, 0.1241], ["N", 0.6667, 0.6667, 0.1241], ["N", 0.8333, 1.0, 0.1241], ["N", 0.6667, 0.1667, 0.1241], ["N", 0.8333, 0.5, 0.1241], ["N", 0.0, 0.8333, 0.1241], ["N", 1.0, 0.3333, 0.1241], ["Ga", 0.1667, 0.6667, 0.1657], ["Ga", 0.3333, 1.0, 0.1657], ["Ga", 0.1667, 0.1667, 0.1657], ["Ga", 0.3333, 0.5, 0.1657], ["Ga", 0.5, 0.8333, 0.1657], ["Ga", 0.5, 0.3333, 0.1657], ["Ga", 0.6667, 0.6667, 0.1657], ["Ga", 0.8333, 1.0, 0.1657], ["Ga", 0.6667, 0.1667, 0.1657], ["Ga", 0.8333, 0.5, 0.1657], ["Ga", 0.0, 0.8333, 0.1657], ["Ga", 1.0, 0.3333, 0.1657], ["N", 0.0, 0.5, 0.1794], ["N", 0.1667, 0.8333, 0.1794], ["N", 0.0, 0.0, 0.1794], ["N", 0.1667, 0.3333, 0.1794], ["N", 0.3333, 0.6667, 0.1794], ["N", 0.3333, 0.1667, 0.1794], ["N", 0.5, 0.5, 0.1794], ["N", 0.6667, 0.8333, 0.1794], ["N", 0.5, 0.0, 0.1794], ["N", 0.6667, 0.3333, 0.1794], ["N", 0.8333, 0.6667, 0.1794], ["N", 0.8333, 0.1667, 0.1794], ["Ga", 0.0, 0.5, 0.221], ["Ga", 0.1667, 0.8333, 0.221], ["Ga", 0.0, 0.0, 0.221], ["Ga", 0.1667, 0.3333, 0.221], ["Ga", 0.3333, 0.6667, 0.221], ["Ga", 0.3333, 0.1667, 0.221], ["Ga", 0.5, 0.5, 0.221], ["Ga", 0.6667, 0.8333, 0.221], ["Ga", 0.5, 0.0, 0.221], ["Ga", 0.6667, 0.3333, 0.221], ["Ga", 0.8333, 0.6667, 0.221], ["Ga", 0.8333, 0.1667, 0.221], ["N", 0.1667, 0.6667, 0.2346], ["N", 0.3333, 1.0, 0.2346], ["N", 0.1667, 0.1667, 0.2346], ["N", 0.3333, 0.5, 0.2346], ["N", 0.5, 0.8333, 0.2346], ["N", 0.5, 0.3333, 0.2346], ["N", 0.6667, 0.6667, 0.2346], ["N", 0.8333, 1.0, 0.2346], ["N", 0.6667, 0.1667, 0.2346], ["N", 0.8333, 0.5, 0.2346], ["N", 0.0, 0.8333, 0.2346], ["N", 1.0, 0.3333, 0.2346], ["H", 0.3333, 1.0, 0.2563], ["H", 0.1667, 0.1667, 0.2563], ["H", 0.3333, 0.5, 0.2563], ["H", 0.5, 0.8333, 0.2563], ["H", 0.6667, 0.6667, 0.2563], ["H", 0.6667, 0.1667, 0.2563], ["H", 0.8333, 0.5, 0.2563], ["H", 0.0, 0.8333, 0.2563], ["H", 1.0, 0.3333, 0.2563], ["La", 0.0292, 0.3338, 0.6757], ["O", 0.3489, 0.5005, 0.9092], ["O", 0.0151, 0.1446, 0.7877], ["O", 0.8562, 0.9905, 0.8914], ["O", 0.2614, 0.0966, 0.756], ["O", 0.0267, 0.0072, 0.9646], ["O", 0.3568, 0.4991, 0.6852], ["La", 0.0797, 0.9728, 0.7943], ["La", 0.6488, 0.0852, 0.6754], ["La", 0.9061, 0.1083, 0.7428], ["Ga", 0.7237, 0.9948, 0.8691], ["O", 0.5694, 0.8195, 0.879], ["La", 0.5914, 0.6656, 0.6642], ["O", 0.4134, 0.8186, 0.752], ["O", 0.6631, 0.5379, 0.6921], ["O", 0.9841, 0.8046, 0.8369], ["O", 0.8037, 0.6558, 0.6375], ["La", 0.2724, 0.7033, 0.7936], ["O", 0.7015, 0.9225, 0.7747], ["La", 0.0704, 0.0235, 0.8717], ["La", 0.4488, 0.2832, 0.7896], ["O", 0.9602, 0.9292, 0.7379], ["O", 0.0163, 0.0044, 0.635], ["O", 0.3195, 0.559, 0.8468], ["Ga", 0.8176, 0.3388, 0.8657], ["O", 0.9711, 0.464, 0.9609], ["O", 0.1216, 0.5946, 0.6823], ["Ga", 0.5954, 0.8842, 0.7424], ["O", 0.5815, 0.2508, 0.8219], ["O", 0.6659, 0.3634, 0.9581], ["O", 0.335, 0.1738, 0.962], ["O", 0.1796, 0.3239, 0.9615], ["O", 0.4944, 0.4788, 0.6352], ["O", 0.698, 0.8769, 0.6367], ["O", 0.0847, 0.5973, 0.8236], ["O", 0.5971, 0.7579, 0.7171], ["O", 0.4851, 0.9838, 0.9547], ["La", 0.4419, 0.7468, 0.9271], ["La", 0.3282, 0.6629, 0.709], ["Ga", 0.1383, 0.017, 0.7247], ["O", 0.149, 0.7902, 0.6342], ["O", 0.8882, 0.3252, 0.7659], ["La", 0.8286, 0.9021, 0.9388], ["O", 0.249, 0.9538, 0.8773], ["Ga", 0.1781, 0.6452, 0.6458], ["O", 0.092, 0.7693, 0.7769], ["O", 0.5006, 0.0343, 0.6363], ["O", 0.1586, 0.2732, 0.8628], ["O", 0.2157, 0.6932, 0.9087], ["La", 0.7264, 0.3408, 0.7342], ["La", 0.6788, 0.1235, 0.8062], ["O", 0.8288, 0.767, 0.7887], ["La", 0.0864, 0.3334, 0.8214], ["La", 0.9022, 0.6105, 0.9372], ["O", 0.6057, 0.689, 0.8282], ["Ga", 0.4784, 0.7332, 0.8453], ["O", 0.4595, 0.8612, 0.823], ["O", 0.8105, 0.5018, 0.856], ["O", 0.185, 0.123, 0.9134], ["O", 0.8257, 0.1207, 0.9574], ["La", 0.2851, 0.9787, 0.6642], ["O", 0.6174, 0.7976, 0.9605], ["O", 0.1271, 0.7995, 0.9602], ["Ga", 0.7321, 0.8393, 0.8072], ["O", 0.6812, 0.5768, 0.9153], ["La", 0.4117, 0.0189, 0.7337], ["O", 0.4767, 0.3985, 0.8716], ["La", 0.8759, 0.5649, 0.6729], ["O", 0.2746, 0.1312, 0.822], ["O", 0.2142, 0.4685, 0.782], ["O", 0.5248, 0.1943, 0.6989], ["La", 0.4843, 0.3812, 0.9278], ["O", 0.3405, 0.1752, 0.6372], ["Ga", 0.1694, 0.164, 0.95], ["O", 0.8247, 0.7157, 0.9653], ["O", 0.6512, 0.4675, 0.7631], ["O", 0.2171, 0.1213, 0.6934], ["O", 0.5573, 0.1742, 0.7675], ["O", 0.8985, 0.3882, 0.901], ["La", 0.7427, 0.6837, 0.7412], ["O", 0.8707, 0.3029, 0.8311], ["La", 0.6971, 0.2004, 0.9324], ["La", 0.1032, 0.7148, 0.8692], ["O", 0.6797, 0.1389, 0.8723], ["O", 0.4983, 0.1924, 0.9104], ["O", 0.8648, 0.1736, 0.6353], ["O", 0.2964, 0.618, 0.9613], ["O", 0.9571, 0.772, 0.8976], ["La", 0.2809, 0.9654, 0.93], ["O", 0.7831, 0.9913, 0.8317], ["O", 0.3421, 0.6643, 0.6343], ["O", 0.8276, 0.3367, 0.6866], ["O", 0.0121, 0.4886, 0.6334], ["O", 0.8748, 0.0789, 0.6862], ["La", 0.7249, 0.6447, 0.8713], ["O", 0.166, 0.8645, 0.7147], ["O", 0.6721, 0.0636, 0.7277], ["O", 0.0733, 0.3253, 0.7234], ["Ga", 0.0759, 0.4226, 0.7553], ["La", 0.4173, 0.3282, 0.6782], ["La", 0.887, 0.5913, 0.8084], ["O", 0.8944, 0.6046, 0.7249], ["Ga", 0.8752, 0.0172, 0.6502], ["O", 0.4214, 0.8932, 0.6902], ["La", 0.1194, 0.4512, 0.9287], ["Ga", 0.3269, 0.4305, 0.8724], ["O", 0.1466, 0.6038, 0.7432], ["La", 0.4449, 0.1658, 0.8621], ["Ga", 0.0687, 0.7157, 0.7393]]}, "structure_after_r2scan": {"lattice_angstrom": [[9.567, 5.524, 0.0], [-9.567, 5.524, 0.0], [0.0, 0.0, 47.009]], "sites_fractional": [["Ga", 0.003, 0.4991, 0.5956], ["Ga", 0.1653, 0.8286, 0.5959], ["Ga", 0.006, 0.9998, 0.5972], ["Ga", 0.1708, 0.3344, 0.589], ["Ga", 0.3424, 0.6703, 0.5962], ["Ga", 0.3381, 0.1684, 0.5993], ["Ga", 0.5044, 0.4998, 0.5982], ["Ga", 0.6744, 0.843, 0.598], ["Ga", 0.5007, 0.0031, 0.5994], ["Ga", 0.6687, 0.3336, 0.5901], ["Ga", 0.8323, 0.6708, 0.6002], ["Ga", 0.8403, 0.1687, 0.5972], ["N", 0.1711, 0.6651, 0.5823], ["N", 0.3327, 0.9997, 0.5839], ["N", 0.1726, 0.1678, 0.5829], ["N", 0.3391, 0.5012, 0.5826], ["N", 0.5067, 0.8403, 0.5838], ["N", 0.5019, 0.3331, 0.5828], ["N", 0.6674, 0.671, 0.5842], ["N", 0.8405, 0.0038, 0.5827], ["N", 0.672, 0.1676, 0.5834], ["N", 0.8361, 0.5035, 0.5838], ["N", 0.9997, 0.8307, 0.5834], ["N", 0.003, 0.3338, 0.5818], ["Ga", 0.1679, 0.6672, 0.5414], ["Ga", 0.3334, 0.9999, 0.5425], ["Ga", 0.1672, 0.1644, 0.5412], ["Ga", 0.336, 0.5023, 0.5409], ["Ga", 0.5018, 0.8352, 0.5423], ["Ga", 0.4982, 0.3331, 0.5412], ["Ga", 0.6674, 0.6681, 0.5427], ["Ga", 0.834, 0.9997, 0.5419], ["Ga", 0.6668, 0.1645, 0.5414], ["Ga", 0.835, 0.5029, 0.5415], ["Ga", 0.9994, 0.8324, 0.5422], ["Ga", 0.9987, 0.333, 0.5405], ["N", 0.0, 0.5, 0.528], ["N", 0.1667, 0.8333, 0.528], ["N", 0.0, 0.0, 0.528], ["N", 0.1667, 0.3333, 0.528], ["N", 0.3333, 0.6667, 0.528], ["N", 0.3333, 0.1667, 0.528], ["N", 0.5, 0.5, 0.528], ["N", 0.6667, 0.8333, 0.528], ["N", 0.5, 0.0, 0.528], ["N", 0.6667, 0.3333, 0.528], ["N", 0.8333, 0.6667, 0.528], ["N", 0.8333, 0.1667, 0.528], ["Ga", 0.0, 0.5, 0.4864], ["Ga", 0.1667, 0.8333, 0.4864], ["Ga", 0.0, 0.0, 0.4864], ["Ga", 0.1667, 0.3333, 0.4864], ["Ga", 0.3333, 0.6667, 0.4864], ["Ga", 0.3333, 0.1667, 0.4864], ["Ga", 0.5, 0.5, 0.4864], ["Ga", 0.6667, 0.8333, 0.4864], ["Ga", 0.5, 0.0, 0.4864], ["Ga", 0.6667, 0.3333, 0.4864], ["Ga", 0.8333, 0.6667, 0.4864], ["Ga", 0.8333, 0.1667, 0.4864], ["N", 0.1667, 0.6667, 0.4727], ["N", 0.3333, 1.0, 0.4727], ["N", 0.1667, 0.1667, 0.4727], ["N", 0.3333, 0.5, 0.4727], ["N", 0.5, 0.8333, 0.4727], ["N", 0.5, 0.3333, 0.4727], ["N", 0.6667, 0.6667, 0.4727], ["N", 0.8333, 1.0, 0.4727], ["N", 0.6667, 0.1667, 0.4727], ["N", 0.8333, 0.5, 0.4727], ["N", 0.0, 0.8333, 0.4727], ["N", 1.0, 0.3333, 0.4727], ["Ga", 0.1667, 0.6667, 0.4311], ["Ga", 0.3333, 1.0, 0.4311], ["Ga", 0.1667, 0.1667, 0.4311], ["Ga", 0.3333, 0.5, 0.4311], ["Ga", 0.5, 0.8333, 0.4311], ["Ga", 0.5, 0.3333, 0.4311], ["Ga", 0.6667, 0.6667, 0.4311], ["Ga", 0.8333, 1.0, 0.4311], ["Ga", 0.6667, 0.1667, 0.4311], ["Ga", 0.8333, 0.5, 0.4311], ["Ga", 0.0, 0.8333, 0.4311], ["Ga", 1.0, 0.3333, 0.4311], ["N", 0.0, 0.5, 0.4175], ["N", 0.1667, 0.8333, 0.4175], ["N", 0.0, 0.0, 0.4175], ["N", 0.1667, 0.3333, 0.4175], ["N", 0.3333, 0.6667, 0.4175], ["N", 0.3333, 0.1667, 0.4175], ["N", 0.5, 0.5, 0.4175], ["N", 0.6667, 0.8333, 0.4175], ["N", 0.5, 0.0, 0.4175], ["N", 0.6667, 0.3333, 0.4175], ["N", 0.8333, 0.6667, 0.4175], ["N", 0.8333, 0.1667, 0.4175], ["Ga", 0.0, 0.5, 0.3759], ["Ga", 0.1667, 0.8333, 0.3759], ["Ga", 0.0, 0.0, 0.3759], ["Ga", 0.1667, 0.3333, 0.3759], ["Ga", 0.3333, 0.6667, 0.3759], ["Ga", 0.3333, 0.1667, 0.3759], ["Ga", 0.5, 0.5, 0.3759], ["Ga", 0.6667, 0.8333, 0.3759], ["Ga", 0.5, 0.0, 0.3759], ["Ga", 0.6667, 0.3333, 0.3759], ["Ga", 0.8333, 0.6667, 0.3759], ["Ga", 0.8333, 0.1667, 0.3759], ["N", 0.1667, 0.6667, 0.3622], ["N", 0.3333, 1.0, 0.3622], ["N", 0.1667, 0.1667, 0.3622], ["N", 0.3333, 0.5, 0.3622], ["N", 0.5, 0.8333, 0.3622], ["N", 0.5, 0.3333, 0.3622], ["N", 0.6667, 0.6667, 0.3622], ["N", 0.8333, 1.0, 0.3622], ["N", 0.6667, 0.1667, 0.3622], ["N", 0.8333, 0.5, 0.3622], ["N", 0.0, 0.8333, 0.3622], ["N", 1.0, 0.3333, 0.3622], ["H", 0.3333, 1.0, 0.3406], ["H", 0.1667, 0.1667, 0.3406], ["H", 0.3333, 0.5, 0.3406], ["H", 0.5, 0.8333, 0.3406], ["H", 0.6667, 0.6667, 0.3406], ["H", 0.6667, 0.1667, 0.3406], ["H", 0.8333, 0.5, 0.3406], ["H", 0.0, 0.8333, 0.3406], ["H", 1.0, 0.3333, 0.3406], ["Ga", 0.9969, 0.496, 0.9999], ["Ga", 0.1582, 0.8272, 0.9989], ["Ga", 0.9982, 0.9968, 0.0027], ["Ga", 0.1633, 0.3315, 0.0012], ["Ga", 0.3252, 0.6626, 0.9994], ["Ga", 0.3313, 0.1646, 0.0014], ["Ga", 0.4969, 0.4996, 0.0088], ["Ga", 0.6553, 0.828, 0.9989], ["Ga", 0.4951, 0.9966, 0.9954], ["Ga", 0.6687, 0.3403, 0.9974], ["Ga", 0.8321, 0.6722, 0.0027], ["Ga", 0.8316, 0.1607, 0.9968], ["N", 0.1614, 0.6631, 0.014], ["N", 0.3308, 0.9963, 0.0124], ["N", 0.1659, 0.1667, 0.0149], ["N", 0.3291, 0.498, 0.0148], ["N", 0.4923, 0.8321, 0.0128], ["N", 0.5001, 0.3327, 0.0139], ["N", 0.6616, 0.6675, 0.0153], ["N", 0.8264, 0.9934, 0.0131], ["N", 0.6635, 0.1669, 0.0105], ["N", 0.8317, 0.502, 0.0136], ["N", 0.0004, 0.8341, 0.0159], ["N", 0.995, 0.3275, 0.0135], ["Ga", 0.1656, 0.6664, 0.0548], ["Ga", 0.3333, 0.9981, 0.0541], ["Ga", 0.1666, 0.1668, 0.0557], ["Ga", 0.3306, 0.5002, 0.0563], ["Ga", 0.4987, 0.834, 0.0542], ["Ga", 0.5008, 0.3312, 0.0559], ["Ga", 0.6682, 0.6694, 0.0565], ["Ga", 0.8319, 0.9997, 0.0546], ["Ga", 0.6659, 0.1659, 0.0531], ["Ga", 0.8333, 0.4997, 0.0548], ["Ga", 0.0014, 0.8339, 0.0561], ["Ga", 0.9982, 0.332, 0.0547], ["N", 0.0, 0.5, 0.0689], ["N", 0.1667, 0.8333, 0.0689], ["N", 0.0, 0.0, 0.0689], ["N", 0.1667, 0.3333, 0.0689], ["N", 0.3333, 0.6667, 0.0689], ["N", 0.3333, 0.1667, 0.0689], ["N", 0.5, 0.5, 0.0689], ["N", 0.6667, 0.8333, 0.0689], ["N", 0.5, 0.0, 0.0689], ["N", 0.6667, 0.3333, 0.0689], ["N", 0.8333, 0.6667, 0.0689], ["N", 0.8333, 0.1667, 0.0689], ["Ga", 0.0, 0.5, 0.1105], ["Ga", 0.1667, 0.8333, 0.1105], ["Ga", 0.0, 0.0, 0.1105], ["Ga", 0.1667, 0.3333, 0.1105], ["Ga", 0.3333, 0.6667, 0.1105], ["Ga", 0.3333, 0.1667, 0.1105], ["Ga", 0.5, 0.5, 0.1105], ["Ga", 0.6667, 0.8333, 0.1105], ["Ga", 0.5, 0.0, 0.1105], ["Ga", 0.6667, 0.3333, 0.1105], ["Ga", 0.8333, 0.6667, 0.1105], ["Ga", 0.8333, 0.1667, 0.1105], ["N", 0.1667, 0.6667, 0.1241], ["N", 0.3333, 1.0, 0.1241], ["N", 0.1667, 0.1667, 0.1241], ["N", 0.3333, 0.5, 0.1241], ["N", 0.5, 0.8333, 0.1241], ["N", 0.5, 0.3333, 0.1241], ["N", 0.6667, 0.6667, 0.1241], ["N", 0.8333, 1.0, 0.1241], ["N", 0.6667, 0.1667, 0.1241], ["N", 0.8333, 0.5, 0.1241], ["N", 0.0, 0.8333, 0.1241], ["N", 1.0, 0.3333, 0.1241], ["Ga", 0.1667, 0.6667, 0.1657], ["Ga", 0.3333, 1.0, 0.1657], ["Ga", 0.1667, 0.1667, 0.1657], ["Ga", 0.3333, 0.5, 0.1657], ["Ga", 0.5, 0.8333, 0.1657], ["Ga", 0.5, 0.3333, 0.1657], ["Ga", 0.6667, 0.6667, 0.1657], ["Ga", 0.8333, 1.0, 0.1657], ["Ga", 0.6667, 0.1667, 0.1657], ["Ga", 0.8333, 0.5, 0.1657], ["Ga", 0.0, 0.8333, 0.1657], ["Ga", 1.0, 0.3333, 0.1657], ["N", 0.0, 0.5, 0.1794], ["N", 0.1667, 0.8333, 0.1794], ["N", 0.0, 0.0, 0.1794], ["N", 0.1667, 0.3333, 0.1794], ["N", 0.3333, 0.6667, 0.1794], ["N", 0.3333, 0.1667, 0.1794], ["N", 0.5, 0.5, 0.1794], ["N", 0.6667, 0.8333, 0.1794], ["N", 0.5, 0.0, 0.1794], ["N", 0.6667, 0.3333, 0.1794], ["N", 0.8333, 0.6667, 0.1794], ["N", 0.8333, 0.1667, 0.1794], ["Ga", 0.0, 0.5, 0.221], ["Ga", 0.1667, 0.8333, 0.221], ["Ga", 0.0, 0.0, 0.221], ["Ga", 0.1667, 0.3333, 0.221], ["Ga", 0.3333, 0.6667, 0.221], ["Ga", 0.3333, 0.1667, 0.221], ["Ga", 0.5, 0.5, 0.221], ["Ga", 0.6667, 0.8333, 0.221], ["Ga", 0.5, 0.0, 0.221], ["Ga", 0.6667, 0.3333, 0.221], ["Ga", 0.8333, 0.6667, 0.221], ["Ga", 0.8333, 0.1667, 0.221], ["N", 0.1667, 0.6667, 0.2346], ["N", 0.3333, 1.0, 0.2346], ["N", 0.1667, 0.1667, 0.2346], ["N", 0.3333, 0.5, 0.2346], ["N", 0.5, 0.8333, 0.2346], ["N", 0.5, 0.3333, 0.2346], ["N", 0.6667, 0.6667, 0.2346], ["N", 0.8333, 1.0, 0.2346], ["N", 0.6667, 0.1667, 0.2346], ["N", 0.8333, 0.5, 0.2346], ["N", 0.0, 0.8333, 0.2346], ["N", 1.0, 0.3333, 0.2346], ["H", 0.3333, 1.0, 0.2563], ["H", 0.1667, 0.1667, 0.2563], ["H", 0.3333, 0.5, 0.2563], ["H", 0.5, 0.8333, 0.2563], ["H", 0.6667, 0.6667, 0.2563], ["H", 0.6667, 0.1667, 0.2563], ["H", 0.8333, 0.5, 0.2563], ["H", 0.0, 0.8333, 0.2563], ["H", 1.0, 0.3333, 0.2563], ["La", 0.0353, 0.3381, 0.6763], ["O", 0.35, 0.511, 0.91], ["O", 0.0163, 0.1483, 0.788], ["O", 0.8636, 0.011, 0.8932], ["O", 0.266, 0.1035, 0.7566], ["O", 0.0183, 0.0104, 0.9638], ["O", 0.3735, 0.5073, 0.6871], ["La", 0.0837, 0.9783, 0.7944], ["La", 0.6546, 0.0914, 0.6762], ["La", 0.9124, 0.117, 0.7434], ["Ga", 0.7315, 0.0103, 0.87], ["O", 0.5748, 0.8375, 0.8806], ["La", 0.6018, 0.6702, 0.6659], ["O", 0.4218, 0.8276, 0.7532], ["O", 0.6712, 0.5396, 0.6938], ["O", 0.9866, 0.8172, 0.8384], ["O", 0.8099, 0.6587, 0.6383], ["La", 0.2783, 0.7086, 0.7946], ["O", 0.7093, 0.9343, 0.7758], ["La", 0.0707, 0.0349, 0.8714], ["La", 0.4512, 0.2887, 0.7891], ["O", 0.9673, 0.937, 0.7393], ["O", 0.0191, 0.0069, 0.6356], ["O", 0.3279, 0.5797, 0.8478], ["Ga", 0.8228, 0.3494, 0.8658], ["O", 0.9795, 0.4739, 0.9615], ["O", 0.1296, 0.6018, 0.6831], ["Ga", 0.6031, 0.8928, 0.7434], ["O", 0.582, 0.2585, 0.8226], ["O", 0.6679, 0.3682, 0.9585], ["O", 0.3304, 0.18, 0.9624], ["O", 0.174, 0.3263, 0.9619], ["O", 0.4993, 0.4835, 0.6361], ["O", 0.701, 0.8793, 0.6373], ["O", 0.0888, 0.607, 0.8243], ["O", 0.6059, 0.7657, 0.7184], ["O", 0.4828, 0.9877, 0.9553], ["La", 0.4398, 0.7544, 0.9276], ["La", 0.3376, 0.6702, 0.7097], ["Ga", 0.1435, 0.0237, 0.7251], ["O", 0.1531, 0.7935, 0.6349], ["O", 0.899, 0.3373, 0.7662], ["La", 0.8252, 0.8815, 0.9358], ["O", 0.2522, 0.9639, 0.8776], ["Ga", 0.1817, 0.6481, 0.6462], ["O", 0.0986, 0.7753, 0.7776], ["O", 0.505, 0.0375, 0.6367], ["O", 0.1594, 0.2919, 0.8644], ["O", 0.2058, 0.6955, 0.9103], ["La", 0.734, 0.349, 0.7354], ["La", 0.6777, 0.1279, 0.8069], ["O", 0.8331, 0.7748, 0.7899], ["La", 0.0859, 0.3343, 0.821], ["La", 0.9153, 0.6169, 0.936], ["O", 0.6144, 0.7074, 0.83], ["Ga", 0.4872, 0.7525, 0.8463], ["O", 0.4689, 0.8783, 0.8232], ["O", 0.8186, 0.5141, 0.8568], ["O", 0.1903, 0.1353, 0.913], ["O", 0.8229, 0.1353, 0.9582], ["La", 0.2897, 0.9816, 0.6649], ["O", 0.6213, 0.8029, 0.9604], ["O", 0.132, 0.8102, 0.9608], ["Ga", 0.7416, 0.8535, 0.8082], ["O", 0.6806, 0.6019, 0.9159], ["La", 0.4169, 0.0255, 0.7344], ["O", 0.481, 0.4138, 0.8727], ["La", 0.886, 0.5726, 0.6744], ["O", 0.2718, 0.146, 0.8232], ["O", 0.22, 0.4753, 0.7829], ["O", 0.5307, 0.1995, 0.6992], ["La", 0.4884, 0.3932, 0.9273], ["O", 0.3432, 0.1779, 0.6374], ["Ga", 0.164, 0.1675, 0.9494], ["O", 0.8295, 0.711, 0.9657], ["O", 0.6669, 0.4792, 0.7666], ["O", 0.2246, 0.1278, 0.694], ["O", 0.5628, 0.1811, 0.768], ["O", 0.8998, 0.4002, 0.9018], ["La", 0.7516, 0.6915, 0.7427], ["O", 0.872, 0.3111, 0.8312], ["La", 0.6985, 0.2052, 0.9315], ["La", 0.1062, 0.7265, 0.8687], ["O", 0.6857, 0.1525, 0.8737], ["O", 0.498, 0.2017, 0.9108], ["O", 0.8681, 0.1773, 0.6355], ["O", 0.3005, 0.6212, 0.9619], ["O", 0.9603, 0.7919, 0.8998], ["La", 0.2814, 0.9761, 0.9294], ["O", 0.7955, 0.005, 0.8332], ["O", 0.3443, 0.6643, 0.6349], ["O", 0.8369, 0.3446, 0.6875], ["O", 0.0159, 0.4911, 0.6341], ["O", 0.8804, 0.084, 0.6865], ["La", 0.7262, 0.6519, 0.8706], ["O", 0.1708, 0.8712, 0.7152], ["O", 0.678, 0.0719, 0.7286], ["O", 0.0846, 0.3342, 0.7235], ["Ga", 0.0859, 0.4314, 0.7553], ["La", 0.4256, 0.3317, 0.6784], ["La", 0.8896, 0.594, 0.8079], ["O", 0.9024, 0.6111, 0.7263], ["Ga", 0.8781, 0.0217, 0.6505], ["O", 0.4276, 0.8992, 0.691], ["La", 0.1197, 0.4528, 0.9279], ["Ga", 0.3311, 0.447, 0.8725], ["O", 0.1584, 0.6134, 0.7438], ["La", 0.4436, 0.179, 0.8622], ["Ga", 0.078, 0.7227, 0.7399]]}, "definitions": "The barrier for holes is the channel's valence edge less the insulator's, and that for electrons is the insulator's conduction edge less the channel's. By our own rule, the glass's valence edge passes over one filled level for every 20 anions, which in oxides usually puts it 0.2 to 0.7 eV under the highest, and with nitrogen can put it further. Its conduction edge passes over up to as many empty levels that are spread over fewer than ten atoms.", "run_times": ["r²SCAN and HSE06 on the channel's crystal (4 atoms): 11 s on 16 vCPUs (Intel Xeon).", "melt, quench and vibrations of the glass with PET-MAD, 6 runs (100 atoms): 1,603 to 2,159 s each on 4 vCPUs (AMD EPYC).", "r²SCAN relaxation of the glass in the DFT code, 6 runs (100 atoms): 119 to 457 s each on 16 vCPUs (AMD EPYC, Intel Xeon).", "levels of the glass in the DFT code, once with HSE06 and twice with dielectric-dependent PBE0, 6 runs (100 atoms): 349 to 1,596 s each on 16 vCPUs (AMD EPYC, Intel Xeon).", "melt and quench of the insulator on the channel with PET-MAD, 10 runs (277 atoms): 1,409 to 2,857 s each on 16 vCPUs (AMD EPYC).", "r²SCAN relaxation of the stack in the DFT code, 10 runs (367 atoms): 384 to 1,024 s each on 16 vCPUs (AMD EPYC, Intel Xeon)."]}